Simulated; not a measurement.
{"formula": "LaPdSn", "space_group": "Pnma", "property": "surface energy and work function", "of": {"face": "(1 0 1)", "termination": "La, with LaPdSn at 0.19 Å beneath it as cut"}, "method": {"name": "r²SCAN on a slab", "program": "dft", "known_error": "In our r²SCAN tests, work functions were 0.2 eV too low on average and up to 0.7 (37 faces of 16 crystals), and five elements' mean surface energies within 21% of measurement; compounds' are untested."}, "notes": ["The surface stress is rough: in our test on one face of a metal, it went from 0.8 to 1.9 N/m with the mesh and the thickness.", "The cut breaks 11.3 La–La (3.93 to 4.02 Å), 11.3 La–Pd (3.18 to 3.55 Å), 11.3 La–Sn (3.44 Å) and 3.8 Pd–Sn (2.78 Å) bonds per nm², for the two new faces together.", "The slab is bare and stoichiometric. A learned potential (PET-OMat) chose its cut and starting positions, from which r²SCAN relaxed it. A reconstruction may have been missed, and no other thickness was tried.", "The values leave out spin–orbit coupling.", "The remaining notes are on the crystal's structure and ground state.", "A real form can lie above another if it is made at high pressure or temperature. DFT can also misrank two forms, as r²SCAN puts rutile above anatase, and hcp Co above bcc."], "structure": {"cell": {"a": 7.71, "b": 4.776, "c": 8.008}, "sites": [["La", "4c", 0.0157, 0.25, 0.2013], ["Pd", "4c", 0.3026, 0.25, 0.9159], ["Sn", "4c", 0.1861, 0.25, 0.5879]], "relaxed_in": "r²SCAN", "starting_structure": "a calculated one from the Materials Project", "slab": {"atoms": 24, "thickness_A": 11.1, "surface_cell": {"a": 4.78, "b": 11.12, "gamma": 90.0}}}, "values": {"surface_energy_J_per_m2": 0.81, "work_function_eV": 2.81, "tensile_surface_stress_averaged_over_directions_N_per_m": 0.6, "outer_atoms_move_out_from_slab_middle_A": {"La": -0.18}}, "ground_state": {"method": "r²SCAN", "program": "dft", "energy_above_hull_meV_per_atom": 14, "magnetic_order": "none"}, "notes_on_the_results": {"notes": ["The remaining notes are on the crystal's structure and ground state.", "The crystal lies 14 meV per atom above another structure of this formula, one from the Materials Project in space group P-62m."]}, "run_times": {"this_property": ["The learned potential PET-OMat, first guess at the structure, which DFT may not use (12 atoms): 7 s on 4 vCPUs (AMD EPYC).", "The learned potential PET-OMat, screening and relaxations of candidate slabs, 3 runs (at most 112 atoms): from 44 s (1 face) to 3.6 min (13 faces) on 16 vCPUs, summing to 5.2 min.", "r²SCAN relaxation in a fixed cell, 4 runs (24 atoms, cell with vacuum): from 31 s (40 k-points, 5 steps) to 74 s (40 k-points, 7 steps) on 16 vCPUs (AMD EPYC), summing to 3.6 min.", "r²SCAN single point, 7 runs: from 20 s (12 atoms, 756 k-points) to 69 s (24 atoms, 96 k-points, cell with vacuum) on 16 vCPUs, summing to 4.9 min.", "Together these used 3.7 vCPU-hours.", "These runs were for 4 cuts of its faces together."]}}